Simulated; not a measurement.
{"formula": "RbBi(SCN)4", "space_group": "P2_12_12", "property": "band gap", "method": {"name": "HSE06, without phonons or spin–orbit coupling, but for the values that name the coupling", "program": "dft", "known_error": "In our tests on 56 compounds of Tl, Pb or Bi, HSE06 without spin–orbit coupling missed the measured gap by 0.5 eV on average, and was usually too wide."}, "notes": ["The change that spin–orbit coupling makes to the gap is from HSE06 made self-consistent with it.", "In our tests on 16 gaps under 4 eV, HSE06 with the coupling was 0.2 eV narrower than measured on average, and it can be 1 eV narrower in an ionic crystal.", "Coordinates of k are in the reciprocal axes of the conventional cell."], "caution": "The crystal's structure or ground state is in some doubt; see the notes after the results.", "values": {"band_gap_eV": 3.6, "gap_type": "indirect", "valence_top_at": "zone-boundary point k = (0, 0.5, 0)", "conduction_bottom_at": "zone-boundary point k = (0.5, 0.5, 0.5)", "least_direct_gap_eV": 3.66, "least_direct_gap_at": "zone-boundary point k = (0.5, 0.5, 0.5)", "band_gap_with_spin_orbit_eV": 2.79, "least_direct_gap_with_spin_orbit_eV": 2.91}, "structure": {"cell": {"a": 7.886, "b": 11.153, "c": 6.583}, "sites": [["Rb", "2a", 0, 0, 0.1547], ["Bi", "2b", 0, 0.5, 0.5347], ["C", "4c", 0.0427, 0.3657, 0.9444], ["C", "4c", 0.196, 0.7562, 0.614], ["N", "4c", 0.1263, 0.4001, 0.8056], ["N", "4c", 0.2161, 0.6516, 0.598], ["S", "4c", 0.0744, 0.6796, 0.1275], ["S", "4c", 0.1645, 0.8987, 0.6387]], "relaxed_in": "r²SCAN", "starting_structure": "a measured one from the Crystallography Open Database"}, "ground_state": {"method": "r²SCAN", "program": "dft", "energy_above_hull_meV_per_atom": 250, "band_gap_eV": 3.01, "band_gap_with_spin_orbit_eV": 2.27, "magnetic_order": "none"}, "notes_on_the_results": {"notes": ["The remaining notes are on the crystal's structure and ground state.", "The crystal's relaxation moved far from the starting structure."]}, "run_times": {"this_property": ["HSE06 single point with band energies, 2 runs (28 atoms): 39 s (8 k-points, bands at 4 k-points) and 61 s (12 k-points, bands at 9 k-points) on 16 vCPUs (AMD EPYC).", "HSE06+SOC single point with band energies (28 atoms, 8 k-points, bands at 4 k-points): 3.8 min on 32 vCPUs (AMD EPYC).", "Together these used 2.5 vCPU-hours."]}}